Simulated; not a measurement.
{"formula": "ZrNiB4", "space_group": "Cmmm", "property": "optical response and colour of a metal", "method": {"name": "r²SCAN", "program": "dft", "known_error": "In our tests on 21 metals, its reflectance near 633 nm missed the measured one by 4 percentage points in the median, but by 19 to 28 in copper, TiN and AuAl₂, and in an earlier test by 38 in VN."}, "notes": ["The spectrum is that of independent particles, without local fields or spin–orbit coupling. The free electrons' damping isn't calculated, but taken as 0.1 eV. The transitions between bands are smeared by 0.1 eV, and their lifetimes, which would smooth peaks and dips, are left out.", "A reflectance is a flat surface's at normal incidence, and the colour is that of its mirror reflection in daylight. They and ε are means over polarisations. The film is free-standing and has that mean ε, and the sunlight is AM1.5G. The sphere is far smaller than the wavelength, and a value for a range is a mean over photon energy. The dip is the lowest clear local minimum from 390 to 750 nm, and its place is only rough.", "The lowest plasmon is taken as the first energy at which ε₁ rises through zero with an ε₂ under 2, or under 5 if that zero is sharp. The strongest peak of energy loss can lie far higher. Over 8 eV ε₁ often grazes zero, so the plasmon can be many eV wide, and another zero could have counted. Its energy hasn't been tested against measurement."], "structure": {"cell": {"a": 7.129, "b": 9.119, "c": 3.272}, "sites": [["Zr", "4i", 0, 0.1966, 0], ["Ni", "4g", 0.3227, 0, 0], ["B", "4h", 0.1213, 0, 0.5], ["B", "4j", 0, 0.4057, 0.5], ["B", "8q", 0.2241, 0.3415, 0.5]], "relaxed_in": "r²SCAN", "starting_structure": "a calculated one, made by putting other elements into a structure from the Materials Project or the Crystallography Open Database and relaxing it with the learned potential PET-OMat"}, "values": {"unscreened_plasma_energy_of_free_electrons_eV": 3.51, "least_unscreened_plasma_energy_over_polarisations_eV": 2.8, "polarisation_of_plasmon_and_onset": "along c", "lowest_plasmon_eV": 21.84, "interband_onset_eV": null, "reflectance_percent": {"450 nm": 40, "550 nm": 47, "633 nm": 47, "650 nm": 48}, "permittivity_at_633_nm": {"ε1": 3.4, "ε2": 16}, "dip_in_reflectance": {"wavelength_nm": 440, "reflectance_percent": 40}, "interband_ε2": {"0.5 eV": 64, "0.75 eV": 40, "1 eV": 30, "1.25 eV": 24, "1.5 eV": 19, "2 eV": 16, "3 eV": 12, "5 eV": 9.8}, "colour_CIELAB": {"L*": 74, "a*": -1, "b*": 7, "C*": 7}, "sunlight_absorbed_by_an_opaque_piece_percent": 48, "daylight_through_a_10_nm_film_percent": 29, "width_of_hyperbolic_range_eV": 0.0, "absorption_of_a_small_sphere_in_water_um2_per_um3": {"400 to 700 nm": 15, "700 to 1350 nm": 6.3}, "mean_interband_ε2_from_800_to_2500_nm": 33}, "ground_state": {"method": "r²SCAN", "program": "dft", "energy_above_hull_meV_per_atom": 9, "magnetic_order": "none"}, "notes_on_the_results": {"notes": ["The free electrons' plasma energy is 3.51 eV (2.8 along a, 3.3 along b and 4.3 along c). The plasmon is given for light polarised along c, where the crystal conducts best. That polarisation's ε₁ first rises through zero at 1.65 eV, but with an ε₂ of 20 that is too damped to count as a plasmon. The lowest zero that is sharp, or has little loss, is the plasmon at 21.84 eV.", "For light polarised along c, the ε₂ of the transitions between bands is already over 1 at 0.3 eV, the lowest energy that is looked at, so no onset is given. A clear window, in which it stays under 1 just above the plasmon, is looked for only where the plasmon lies under 5 eV.", "At 633 nm, depending on the polarisation, it reflects 43% along a, 48% along b and 51% along c, a contrast of 8 points.", "The absorption of a small sphere of it in water has no strong, clear peak between 0.5 and 5 eV, but rises to 46 μm² per μm³ by 5 eV. The sphere's plasmon needs ε₁ near −3.5 and a small ε₂.", "From 4.13 eV to 6.91 eV, ε₁ is negative for one polarisation and positive for another, and that is the widest of several such stretches. But to count as hyperbolic it has to be larger in size than ε₂ in both, and no such range is 0.05 eV wide. Within that stretch it comes nearest at 5.12 eV, where ε is 2.0 + 9.0i along a, 0.93 + 10i along b and −2.3 + 9.6i along c."]}, "run_times": {"this_property": ["r²SCAN single point with independent-particle optics (12 atoms, 576 k-points, 288-point k-mesh for the optics, 101 bands, k·p interpolation between the k-points): 78 s on 4 vCPUs (AMD EPYC)."]}}